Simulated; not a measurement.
{"formula": "Gd2OS2", "space_group": "P2_1/c", "property": "infrared spectrum", "method": {"name": "r²SCAN, from the harmonic vibrations at Γ and the Born charges, with those charges from Berry phases, and with the electronic permittivity in HSE06", "program": "dft", "known_error": "In our tests of r²SCAN on 200 measured infrared and Raman lines of 41 crystals, half of the frequencies were within 1.6% and nine in ten within 7%, soft ones worst, but no intensity was compared with a measurement; none of those tests was on a magnet."}, "notes": ["By symmetry, the optical modes are 15Ag + 15Bg, seen in Raman spectra alone; and 14Au + 13Bu, seen in infrared spectra alone.", "Only a few kinds of bond are examined in naming a mode's motion, so it may also stretch others.", "The lines are at their harmonic, transverse frequencies. Stability away from Γ wasn't calculated. Intensities are areas, averaged over directions and for a mole of the formula as it's written. A relative one has the largest as 100, and is null where symmetry forbids the line. Brackets give the direction of the field that is absorbed. Only the main shares of the kinetic energy are given.", "The remaining notes are on the crystal's structure and ground state.", "The gap in r²SCAN is typically 20 to 30% too narrow, by our tests.", "r²SCAN can choose the wrong magnetic order, or give one to a crystal that really has none."], "caution": "Some of these results are doubtful; see the notes after them.", "values": {"infrared_active_lines": 27, "strongest_line_cm-1": 197, "its_intensity_km_per_mol": 455, "total_intensity_km_per_mol": 3404, "highest_polar_longitudinal_frequency_cm-1": 480, "lines": [{"frequency_cm-1": 65, "symmetry": "Ag", "relative_intensity": null, "raman_active": true, "kinetic_energy": "Gd 86%"}, {"frequency_cm-1": 67, "symmetry": "Au (∥ b)", "relative_intensity": 0, "raman_active": false, "kinetic_energy": "Gd 88%"}, {"frequency_cm-1": 80, "symmetry": "Ag", "relative_intensity": null, "raman_active": true, "kinetic_energy": "Gd 97%"}, {"frequency_cm-1": 81, "symmetry": "Bg", "relative_intensity": null, "raman_active": true, "kinetic_energy": "Gd 96%"}, {"frequency_cm-1": 82, "symmetry": "Bu (⊥ b)", "relative_intensity": 1, "raman_active": false, "kinetic_energy": "Gd 90%"}, {"frequency_cm-1": 95, "symmetry": "Bg", "relative_intensity": null, "raman_active": true, "kinetic_energy": "Gd 96%"}, {"frequency_cm-1": 96, "symmetry": "Au (∥ b)", "relative_intensity": 0, "raman_active": false, "kinetic_energy": "Gd 97%"}, {"frequency_cm-1": 99, "symmetry": "Ag", "relative_intensity": null, "raman_active": true, "kinetic_energy": "Gd 90%"}, {"frequency_cm-1": 103, "symmetry": "Au (∥ b)", "relative_intensity": 2, "raman_active": false, "kinetic_energy": "Gd 92%"}, {"frequency_cm-1": 108, "symmetry": "Bg", "relative_intensity": null, "raman_active": true, "kinetic_energy": "Gd 94%"}, {"frequency_cm-1": 111, "symmetry": "Au (∥ b)", "relative_intensity": 0, "raman_active": false, "kinetic_energy": "Gd 97%"}, {"frequency_cm-1": 116, "symmetry": "Ag", "relative_intensity": null, "raman_active": true, "kinetic_energy": "Gd 94%"}, {"frequency_cm-1": 122, "symmetry": "Ag", "relative_intensity": null, "raman_active": true, "kinetic_energy": "Gd 97%"}, {"frequency_cm-1": 125, "symmetry": "Bu (⊥ b)", "relative_intensity": 1, "raman_active": false, "kinetic_energy": "Gd 92%"}, {"frequency_cm-1": 129, "symmetry": "Bg", "relative_intensity": null, "raman_active": true, "kinetic_energy": "Gd 97%"}, {"frequency_cm-1": 140, "symmetry": "Bu (⊥ b)", "relative_intensity": 31, "raman_active": false, "kinetic_energy": "Gd 59%, S 41%"}, {"frequency_cm-1": 141, "symmetry": "Ag", "relative_intensity": null, "raman_active": true, "kinetic_energy": "Gd 86%"}, {"frequency_cm-1": 154, "symmetry": "Bg", "relative_intensity": null, "raman_active": true, "kinetic_energy": "Gd 90%"}, {"frequency_cm-1": 155, "symmetry": "Bu (⊥ b)", "relative_intensity": 46, "raman_active": false, "kinetic_energy": "Gd 50%, S 49%"}, {"frequency_cm-1": 156, "symmetry": "Au (∥ b)", "relative_intensity": 1, "raman_active": false, "kinetic_energy": "Gd 96%"}, {"frequency_cm-1": 173, "symmetry": "Bu (⊥ b)", "relative_intensity": 11, "raman_active": false, "kinetic_energy": "Gd 86%"}, {"frequency_cm-1": 174, "symmetry": "Ag", "relative_intensity": null, "raman_active": true, "kinetic_energy": "S 73%, Gd 27%"}, {"frequency_cm-1": 177, "symmetry": "Au (∥ b)", "relative_intensity": 2, "raman_active": false, "kinetic_energy": "S 87%"}, {"frequency_cm-1": 182, "symmetry": "Ag", "relative_intensity": null, "raman_active": true, "kinetic_energy": "S 95%"}, {"frequency_cm-1": 185, "symmetry": "Bu (⊥ b)", "relative_intensity": 63, "raman_active": false, "kinetic_energy": "S 84%"}, {"frequency_cm-1": 185, "symmetry": "Bg", "relative_intensity": null, "raman_active": true, "kinetic_energy": "S 82%, Gd 16%"}, {"frequency_cm-1": 197, "symmetry": "Au (∥ b)", "relative_intensity": 100, "raman_active": false, "kinetic_energy": "S 84%"}, {"frequency_cm-1": 200, "symmetry": "Bg", "relative_intensity": null, "raman_active": true, "kinetic_energy": "S 52%, Gd 47%"}, {"frequency_cm-1": 201, "symmetry": "Bu (⊥ b)", "relative_intensity": 69, "raman_active": false, "kinetic_energy": "S 83%, Gd 16%"}, {"frequency_cm-1": 212, "symmetry": "Au (∥ b)", "relative_intensity": 51, "raman_active": false, "kinetic_energy": "S 90%"}, {"frequency_cm-1": 214, "symmetry": "Ag", "relative_intensity": null, "raman_active": true, "kinetic_energy": "S 91%"}, {"frequency_cm-1": 214, "symmetry": "Bg", "relative_intensity": null, "raman_active": true, "kinetic_energy": "S 59%, Gd 38%"}, {"frequency_cm-1": 220, "symmetry": "Bu (⊥ b)", "relative_intensity": 27, "raman_active": false, "kinetic_energy": "S 82%"}, {"frequency_cm-1": 225, "symmetry": "Au (∥ b)", "relative_intensity": 1, "raman_active": false, "kinetic_energy": "S 92%"}, {"frequency_cm-1": 229, "symmetry": "Ag", "relative_intensity": null, "raman_active": true, "kinetic_energy": "S 96%"}, {"frequency_cm-1": 229, "symmetry": "Bu (⊥ b)", "relative_intensity": 45, "raman_active": false, "kinetic_energy": "S 91%"}, {"frequency_cm-1": 232, "symmetry": "Bg", "relative_intensity": null, "raman_active": true, "kinetic_energy": "S 85%"}, {"frequency_cm-1": 249, "symmetry": "Au (∥ b)", "relative_intensity": 0, "raman_active": false, "kinetic_energy": "S 90%"}, {"frequency_cm-1": 257, "symmetry": "Bg", "relative_intensity": null, "raman_active": true, "kinetic_energy": "S 92%"}, {"frequency_cm-1": 266, "symmetry": "Bu (⊥ b)", "relative_intensity": 10, "raman_active": false, "kinetic_energy": "S 88%"}, {"frequency_cm-1": 268, "symmetry": "Ag", "relative_intensity": null, "raman_active": true, "kinetic_energy": "S 93%"}, {"frequency_cm-1": 268, "symmetry": "Bg", "relative_intensity": null, "raman_active": true, "kinetic_energy": "S 89%"}, {"frequency_cm-1": 271, "symmetry": "Ag", "relative_intensity": null, "raman_active": true, "kinetic_energy": "S 91%"}, {"frequency_cm-1": 290, "symmetry": "Au (∥ b)", "relative_intensity": 11, "raman_active": false, "kinetic_energy": "S 82%, O 16%"}, {"frequency_cm-1": 294, "symmetry": "Bg", "relative_intensity": null, "raman_active": true, "kinetic_energy": "S 90%"}, {"frequency_cm-1": 362, "symmetry": "Au (∥ b)", "relative_intensity": 47, "raman_active": false, "kinetic_energy": "O 84%", "motion": "stretches Gd–O"}, {"frequency_cm-1": 365, "symmetry": "Bu (⊥ b)", "relative_intensity": 83, "raman_active": false, "kinetic_energy": "O 90%", "motion": "stretches Gd–O"}, {"frequency_cm-1": 366, "symmetry": "Bg", "relative_intensity": null, "raman_active": true, "kinetic_energy": "O 86%", "motion": "stretches Gd–O"}, {"frequency_cm-1": 366, "symmetry": "Ag", "relative_intensity": null, "raman_active": true, "kinetic_energy": "O 95%", "motion": "stretches Gd–O"}, {"frequency_cm-1": 390, "symmetry": "Ag", "relative_intensity": null, "raman_active": true, "kinetic_energy": "O 90%", "motion": "stretches Gd–O"}, {"frequency_cm-1": 401, "symmetry": "Au (∥ b)", "relative_intensity": 34, "raman_active": false, "kinetic_energy": "O 84%", "motion": "stretches Gd–O"}, {"frequency_cm-1": 404, "symmetry": "Bg", "relative_intensity": null, "raman_active": true, "kinetic_energy": "O 86%", "motion": "stretches Gd–O"}, {"frequency_cm-1": 413, "symmetry": "Bu (⊥ b)", "relative_intensity": 93, "raman_active": false, "kinetic_energy": "O 89%", "motion": "stretches Gd–O"}, {"frequency_cm-1": 447, "symmetry": "Au (∥ b)", "relative_intensity": 12, "raman_active": false, "kinetic_energy": "O 92%", "motion": "stretches Gd–O"}, {"frequency_cm-1": 450, "symmetry": "Bu (⊥ b)", "relative_intensity": 6, "raman_active": false, "kinetic_energy": "O 92%", "motion": "stretches Gd–O"}, {"frequency_cm-1": 455, "symmetry": "Ag", "relative_intensity": null, "raman_active": true, "kinetic_energy": "O 93%", "motion": "stretches Gd–O"}, {"frequency_cm-1": 500, "symmetry": "Bg", "relative_intensity": null, "raman_active": true, "kinetic_energy": "O 97%", "motion": "stretches Gd–O"}]}, "structure": {"cell": {"a": 8.356, "b": 6.999, "c": 6.928, "beta": 99.21}, "sites": [["Gd", "4e", 0.0777, 0.1406, 0.3178], ["Gd", "4e", 0.3619, 0.5545, 0.2492], ["O", "4e", 0.117, 0.0871, 0.6492], ["S", "4e", 0.1784, 0.6384, 0.5704], ["S", "4e", 0.4227, 0.2237, 0.47]], "relaxed_in": "r²SCAN", "starting_structure": "a measured one from the Crystallography Open Database"}, "ground_state": {"method": "r²SCAN", "program": "dft", "energy_above_hull_meV_per_atom": 4, "magnetic_order": "antiferromagnetic", "kind_of_order_is_decided_in_this_method": false}, "notes_on_the_results": {"notes": ["Those differ slightly, which adds to the error of any difference between the runs, and can by itself fail a check.", "The field's k-mesh was a little too coarse. So HSE06's response is corrected by half of the change that PBEsol shows from that mesh to a converged one, since HSE06's electronic permittivity changed by about that share in our tests. Uncorrected, the mean electronic permittivity is 5.60. In our tests HSE06's electronic permittivity was 5% below the measured one in MnO, and 7 to 25% below PBEsol+U's in four oxides.", "The second strongest line, at 413 cm⁻¹, is 93% as strong as the strongest, so a small error could make them change places.", "The Born charges, as means over directions and each element's atoms, are 4.02 for Gd, −2.96 for O and −2.54 for S.", "The remaining notes are on the crystal's structure and ground state.", "The magnetic order is undecided, since the lowest states are too close to rank with confidence."]}, "run_times": {"this_property": ["r²SCAN finite-difference Γ-point phonons with their ground state (40 atoms, 24 k-points, spin-polarised): 63 min on 16 vCPUs (Intel Xeon).", "r²SCAN single point with Berry-phase polarisation, 31 runs (40 atoms, 50 k-points, spin-polarised): 29 s to 4.9 min each on 16 vCPUs, summing to 85 min.", "HSE06 single point (40 atoms, 9 k-points, spin-polarised): 69 s on 16 vCPUs (AMD EPYC).", "HSE06 DFPT permittivity and Born charges with their ground state (40 atoms, 9 k-points, spin-polarised): 81 min on 32 vCPUs (Intel Xeon).", "PBEsol single point (40 atoms, 12 k-points, spin-polarised): 29 s on 4 vCPUs (AMD EPYC).", "PBEsol single point (40 atoms, 60 k-points, spin-polarised): 20 s on 16 vCPUs (AMD EPYC).", "PBEsol single point with band energies, 2 runs (40 atoms, 60 k-points, spin-polarised): 54 s (bands at 21 k-points) and 67 s (bands at 41 k-points) on 16 vCPUs (Intel Xeon).", "PBEsol DFPT permittivity and Born charges with their ground state (40 atoms, 9 k-points, spin-polarised): 17 min on 16 vCPUs (Intel Xeon).", "PBEsol DFPT permittivity and Born charges with their ground state (40 atoms, 24 k-points, further k-points of its own for the field's response, spin-polarised): 2.7 min on 16 vCPUs (AMD EPYC).", "Together these used 89 vCPU-hours."]}}